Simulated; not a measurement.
{"material": "amorphous W₅₈Al₂₁Zr₂₁", "nominal_atomic_percent": {"Al": 21.0, "W": 58.0, "Zr": 21.0}, "how_its_cells_were_made": "The learned potential PET-MAD-S 1.6 cooled 6 melts of about 100 atoms (starting temperature 3100 to 3300 K) at 34 to 36 K/ps, with its pressure corrected to DFT's, to 45% of their starting temperature, and then to 300 K in a few ps. VASP, in r²SCAN at one k-point, without spin, then relaxed each glass's atoms and volume at 0 K. So fast a quench leaves more disorder than a real glass has, and the composition may really crystallise or unmix.", "cell": "Number 6 of 6. One cell's values scatter about the glass's.", "atoms_in_the_cell": {"Al": 22, "W": 60, "Zr": 22}, "structure": {"method": "A learned potential's quench, relaxed in r²SCAN by VASP.", "cubic_cell_side_angstrom": 12.216, "positions_angstrom": {"Al": [[11.07, 8.15, 7.63], [4.01, 1.39, 1.92], [0.18, 3.25, 10.1], [10.01, 9.93, 3.79], [6.62, 9.14, 0.62], [9.2, 8.68, 1.31], [6.47, 7.41, 4.46], [8.07, 1.62, 11.92], [4.7, 7.33, 0.72], [8.72, 11.33, 8.57], [0.75, 10.59, 3.15], [1.43, 6.87, 4.31], [10.4, 0.67, 0.14], [0.21, 2.41, 5.38], [2.57, 3.8, 2.69], [6.52, 5.23, 8.58], [10.45, 7.4, 10.34], [2.98, 0.19, 11.92], [4.51, 11.5, 9.83], [10.2, 1.36, 6.58], [7.21, 6.6, 1.77], [11.96, 8.22, 0.11]], "W": [[2.94, 5.44, 0.24], [3.96, 7.41, 5.54], [4.95, 4.02, 1.34], [10.17, 6.21, 0.66], [7.71, 1.11, 7.34], [0.1, 5.69, 11.47], [4.83, 9.12, 2.81], [4.04, 9.77, 11.9], [2.43, 7.93, 11.39], [3.17, 11.02, 1.99], [1.42, 7.13, 7.01], [2.18, 5.99, 9.69], [0.59, 5.53, 1.89], [0.51, 0.53, 1.38], [11.15, 3.34, 0.39], [11.68, 3.39, 7.59], [7.29, 9.63, 3.25], [1.07, 11.78, 5.55], [2.51, 9.48, 5.13], [7.85, 1.6, 4.36], [9.09, 6.43, 8.19], [1.22, 10.37, 0.14], [12.11, 8.86, 5.19], [5.52, 0.57, 6.06], [1.97, 10.84, 9.84], [3.97, 5.9, 7.81], [7.06, 3.29, 6.21], [6.09, 5.23, 11.63], [8.12, 4.16, 0.81], [6.14, 10.86, 7.7], [2.66, 1.68, 6.38], [1.98, 3.99, 8.01], [7.33, 4.41, 3.51], [9.44, 2.4, 2.24], [0.46, 0.67, 11.02], [9.07, 7.26, 3.61], [11.78, 5.69, 8.65], [5.52, 5.29, 5.79], [11.11, 10.6, 1.23], [8.28, 5.74, 5.73], [6.26, 9.49, 10.11], [5.93, 12.04, 3.38], [3.27, 11.57, 7.31], [12.1, 3.15, 2.84], [5.33, 9.88, 5.45], [6.66, 2.07, 1.98], [1.79, 1.38, 3.6], [8.03, 11.39, 5.3], [6.86, 0.5, 9.74], [7.29, 2.97, 9.55], [10.02, 4.98, 2.9], [0.94, 9.92, 7.53], [11.46, 7.85, 2.78], [8.66, 8.87, 8.95], [9.8, 3.35, 4.91], [4.04, 4.29, 10.25], [3.6, 11.89, 4.42], [4.84, 7.16, 10.25], [9.23, 3.81, 7.58], [0.67, 8.22, 9.62]], "Zr": [[8.64, 8.69, 6.02], [2.47, 4.54, 5.44], [0.44, 0.65, 8.14], [4.82, 2.68, 4.33], [4.83, 2.93, 7.78], [11.23, 10.48, 9.95], [8.56, 11.86, 2.13], [3.59, 8.89, 8.35], [9.59, 4.55, 10.47], [9.92, 1.47, 9.54], [5.86, 11.77, 0.43], [10.92, 0.47, 3.89], [5.2, 2.23, 11.5], [6.32, 7.78, 7.58], [2.16, 8.27, 2.04], [8.67, 10.7, 11.44], [4.27, 5.95, 3.17], [11.27, 5.79, 5.64], [1.88, 2.91, 0.17], [10.59, 10.83, 6.64], [2.8, 1.62, 9.51], [7.79, 7.18, 10.98]]}}, "density": {"method": "The volume that VASP's r²SCAN gave after the learned potential's quench.", "known_error": "Against 31 measured amorphous metals it was 3% high on average, and its root-mean-square error in a change was 9%.", "g_per_cm3": 12.4}, "resistivity": {"method": "Calculated by the Kubo–Greenwood formula, in r²SCAN without spin, by our plane-wave PAW DFT code, at 500 eV on a shifted 3×3×3 mesh. The formula's delta function is broadened to a half-width of 0.1 eV at 1/e of its height. The conductivity is averaged over the axes. The structure is VASP's relaxed one, with no thermal motion, so the temperature enters only by the Fermi function. Spin–orbit coupling, localisation beyond the cell, and a real sample's impurities, voids and surfaces are left out.", "known_error": "It narrowly missed our bar on 93 measured amorphous metals with under 40% of Mn, Fe and Co. It was about 10% low on average, and the root-mean-square error of the logarithm was 26% (32% among films), against 53% for one constant. By a split made afterwards, the 71 that are based on transition metals give 21% against 28%, with 83% of clearly different pairs in the right order, where our bar is 85%. All ten that measure over 300 µΩ cm came out at 0.4 to 0.7 of that. Only one of the 93 held nitrogen, and none was a boride or phosphide of an early transition metal.", "at_300_k_microohm_cm": 164.0, "at_other_broadenings_microohm_cm": {"0.05 eV": 167.0, "0.2 eV": 166.0, "0.4 eV": 161.0}, "notes_on_the_results": {"cautions": ["Among the checked alloys that were calculated at 100 to 200 µΩ cm, one constant did as well as this method (22%), so a small difference from another such alloy may not be real."]}}, "density_of_states": {"method": "Our sums over the same levels, in r²SCAN without spin, by our plane-wave PAW DFT code, each broadened by exp(−x²/s²) with s = 0.15 eV, and counting both spins.", "known_error": "It wasn't checked against measurements. A measured Sommerfeld coefficient is larger than the bare one, by the electrons' coupling to vibrations and spins.", "at_the_fermi_level_per_ev_and_atom": 0.66}, "run_times": ["r²SCAN ground state and Kubo–Greenwood sums in our DFT code (104 atoms): 282 s on 16 vCPUs (AMD EPYC)."]}